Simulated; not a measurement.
{"formula": "Sc6SnSe5", "space_group": "C2/m", "property": "Bader charges", "method": {"name": "r²SCAN, with Bader's analysis of the density", "program": "our DFT code", "known_error": "In our tests on over 100 crystals, our DFT code's and VASP's mean charges of an element differed by 0.01 e in the median, and by about 0.3 e at most, in perchlorates, where our DFT code's match a calculation with all the electrons."}, "notes": ["A Bader charge is not an oxidation state: in a salt it's usually smaller, and in an alloy it also counts how the atoms share the space.", "Our own script averages the atoms' charges, and gives any maximum of the density on a bond between two like atoms of a non-metal or metalloid to those atoms.", "Electrons between the atoms, as in an electride, count as an atom's unless the density has a maximum there.", "The values leave out spin–orbit coupling."], "structure": {"cell": {"a": 6.782, "b": 11.744, "c": 6.785, "beta": 109.39}, "sites": [["Sc", "4i", 0.2549, 0, 0.7479], ["Sc", "8j", 0.2461, 0.3307, 0.7458], ["Sn", "2a", 0, 0, 0], ["Se", "2d", 0, 0.5, 0.5], ["Se", "4g", 0, 0.333, 0], ["Se", "4h", 0, 0.1654, 0.5]], "relaxed_in": "r²SCAN", "starting_structure": "a calculated one from the Alexandria database"}, "values": {"mean_charges_e": {"Sc": 1.58, "Sn": -1.79, "Se": -1.54}, "mean_basin_volumes_Å3": {"Sc": 11.7, "Sn": 35.2, "Se": 29.9}}, "ground_state": {"method": "r²SCAN", "program": "our DFT code", "energy_above_hull_meV_per_atom": 47, "magnetic_order": "none"}, "run_times": {"this_property": ["Our DFT code, r²SCAN single point with Bader charges (12 atoms, 360 k-points): 17 s on 16 vCPUs (AMD EPYC)."]}}